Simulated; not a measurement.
{"property": "migration barrier, by several methods", "host": "WS2", "host_structure": "bulk 2H", "defect": "interstitial Ti", "charge": 1, "unpaired_electrons": 3, "definition": "The highest point of the lowest path that was found on which the guest can travel without end in at least one direction, counted from the defect's lowest form (a form is a relaxed local minimum), at a fixed charge and spin. As for diffusion in equilibrium, the path needn't pass through that form, though a guest that starts there has to get out of it first. The guest may take a host atom's site while that atom stays beside it (within 3.3 Å for the lowest form, unless the path has a lower one, and about 4.7 Å on the way, or 0.3 Å more in the larger cell). It leaves out the energy to form the defect, and any trapping at others. That path is r²SCAN's, for travel within the (0 0 1) plane. A rough first look in r²SCAN tried the charges +4, +3, +2, +1 and 0, and set aside +4 and 0, for which it had no lowest form that held its carriers. This one was taken as the lowest of the rest over part of the gap. It needn't be the stable one at a given Fermi level.", "in_every_method": "The structures are r²SCAN's, in fixed supercells on the host's measured lattice (Schutte et al., 1987, doi:10.1016/0022-4596(87)90057-0), and the other methods' values are at those. A method shares the doubts of those that it builds on. There is no zero-point, thermal or spin–orbit term, and the two functionals have no added dispersion term. The number of unpaired electrons is held. A charged cell has a uniform background, and no correction, which would nearly cancel in a barrier.", "check_against_measurements": "Only the two functionals were set against measurements of anything like this defect. The search can miss a lower form or path, which no later method would mend, and a measured barrier can include trapping or be along a harder direction.", "methods": [{"method": "r²SCAN", "program": "dft", "how": "Plane-wave PAW DFT, on the host's measured lattice (Schutte et al., 1987, doi:10.1016/0022-4596(87)90057-0), with the supercell fixed and all atoms free, but for one far atom in each layer, whose two coordinates along the layer were fixed to keep the layers in register. Forms were relaxed from many starts and joined by climbing-image elastic bands, in r²SCAN at 420 eV, in 72 sites with one mean-value k-point. The search then went on from its low forms and hops in 192 sites with one mean-value k-point. In all it took 115 relaxations and 84 bands in r²SCAN. r²SCAN's barrier is from single points on the deciding structures, at 520 eV with 2×2×2 k-points. Those runs were made earlier, and aren't among the times below.", "known_error": "It missed 10 loosely measured barriers of interstitials, most in nitrides, by 0.43 eV on average (at worst 1.15 too low).", "barrier_eV": 0.84}, {"method": "HSE06", "program": "dft", "how": "r²SCAN's value, plus the change from r²SCAN to HSE06 in self-consistent single points, in 72 sites at 520 eV with one mean-value k-point.", "known_error": "With its own structures it did about as well as r²SCAN on those.", "barrier_eV": 0.8}, {"method": "RPA+ on r²SCAN's orbitals", "program": "dft", "how": "r²SCAN's value, plus the change from r²SCAN to exact exchange with random-phase correlation and a local short-range correction, evaluated once on r²SCAN's orbitals. That is for the whole cell of 72 sites at 500 eV, without the cores' correlation, at the one k-point (½, ½, 0).", "known_error": "It wasn't checked on this sort of defect, and was no nearer than r²SCAN to other guests' measured barriers. Another k-point moved its change by up to 0.24 eV in a test with a small gap, and by 0.03 or less in four others.", "barrier_eV": 0.96, "each_run_with_its_scf": ["37.1 minutes on 32 vCPUs, with 29 GiB", "37.3 minutes on 32 vCPUs, with 29 GiB"]}, {"method": "RPA+ on HSE06's orbitals", "program": "dft", "how": "HSE06's value, plus the change from HSE06 to exact exchange with random-phase correlation and a local short-range correction, evaluated once on HSE06's orbitals. That is for the whole cell of 72 sites at 500 eV, without the cores' correlation, at the one k-point (½, ½, 0).", "known_error": "It wasn't checked on this sort of defect, and was no nearer than r²SCAN to other guests' measured barriers. Other k-points moved its change by up to 0.05 eV in five hops in Si and Ge.", "doubts": ["Some of these results are doubtful; see the notes after them."], "barrier_eV": 0.92, "each_run_with_its_scf": ["48.7 minutes on 32 vCPUs, with 43 GiB", "48.3 minutes on 32 vCPUs, with 43 GiB"], "notes_on_the_results": {"doubts": ["The program warned of gap_may_close, as given below."]}}, {"method": "CCSD(T) embedded in RPA+", "program": "dft", "how": "The value in RPA+ on HSE06's orbitals, plus the change when coupled cluster with singles, doubles and perturbative triples replaces it for 59 electrons on and around 1 Ti and 6 S, in the same cell and at the same k-point. It keeps about 8 to 11 virtual natural orbitals for each occupied one, with an MP2 correction for more. The rest of the crystal stays in RPA+.", "known_error": "It wasn't checked on this sort of defect, and was no nearer than r²SCAN to other guests' measured barriers. A larger region or more virtual orbitals moved it by up to 0.03 eV in five simple closed-shell hops.", "doubts": ["Some of these results are doubtful; see the notes after them."], "barrier_eV": 0.95, "each_run_with_its_scf_and_rpa": ["72.7 minutes on 60 vCPUs, with 92 GiB", "161.5 minutes on 60 vCPUs, with 92 GiB"], "notes_on_the_results": {"doubts": ["The region's orbitals weren't clearly set apart from the rest in both structures, so the two regions may not be alike.", "The program warned of embedding_open_shell_cut and gap_may_close, as given below."]}}], "warnings_in_those_runs": {"gap_may_close": "In an SCF for embedding: The band gap may be spurious or overestimated because this calculation uses exact exchange with too few k-points.", "correlation_precision": "With these settings, the correlated method runs partly below double precision.", "embedding_open_shell_cut": "Energy differences, such as spin gaps, can be wrong by several tenths of an eV."}, "structures": {"about": "r²SCAN's places in the smaller cell, in Å, of the atoms near the change, at the minimum and then at the saddle, where like atoms are paired by nearness. The saddle needn't lie beside the minimum, so the arrows needn't show a single hop, and an atom's periodic image may be nearer to the guest than the place that is shown. A star marks CCSD(T)'s region.", "unit_cell_ang": [[3.153, 0.0, 0.0], [-1.577, 2.731, 0.0], [0.0, 0.0, 12.323]], "supercell_ang": [[0.0, 10.922, 0.0], [-9.459, 5.461, 0.0], [0.0, 0.0, 12.323]], "atoms": ["Ti* 0.00 0.00 0.00 → 1.08 -0.61 -0.31", "S* 1.57 -0.91 1.63 → 1.64 -0.97 1.82", "S* 1.57 0.92 -1.63 → 1.59 1.10 -1.67", "S* -0.01 -1.82 -1.63 → -0.15 -1.91 -1.67", "S* -0.01 1.83 1.63 → 0.03 1.77 1.57", "S* -1.58 -0.91 1.63 → -1.53 -0.93 1.58", "S* -1.59 0.92 -1.63 → -1.58 0.92 -1.59", "S 3.13 -1.81 -1.56 → 3.05 -1.76 -1.55", "W 1.59 -0.92 -3.18 → 1.50 -0.87 -3.21"]}, "run_times": ["r²SCAN single point, in the DFT code, 2 runs (73 atoms): 24 to 25 s each on 16 vCPUs (AMD EPYC).", "HSE06 single point, in the DFT code, 2 runs (73 atoms): 180 to 213 s each on 16 vCPUs (AMD EPYC).", "RPA+ single point on r²SCAN's orbitals, in the DFT code, 2 runs (73 atoms): 2,230 to 2,239 s each on 32 vCPUs (AMD EPYC).", "RPA+ single point on HSE06's orbitals, in the DFT code, 2 runs (73 atoms): 2,902 to 2,924 s each on 32 vCPUs (AMD EPYC).", "CCSD(T) within RPA+ single point on HSE06's orbitals, in the DFT code, 3 runs (73 atoms): 4,362 to 9,858 s each on 60 vCPUs (AMD EPYC, Intel Xeon)."]}